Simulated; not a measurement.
{"formula": "Ba2Co(AsO4)2", "space_group": "P-1", "property": "phonon spectrum", "method": {"name": "harmonic phonons by finite displacements in r²SCAN+U", "program": "The DFT code for the forces and phonopy 4.13 for the interpolation, with our own scripts for the force constants and sums", "known_error": "In our tests of r²SCAN on magnetic insulators, mostly with a U, the highest optical frequency at Γ, without any longitudinal shift, was typically 1% from the measured one and at worst 35% (17 crystals), and the entropy, which lacks the spins' part, up to 22% too low (4)."}, "notes": ["The force constants are from frozen waves at 8 distinct wavevectors, on a superlattice that is at least 9 Å across.", "The LO–TO splitting is from Born charges and ε∞ found by perturbation theory with PBEsol+U, on the crystal as relaxed in PBEsol+U, with a U of 3.32 eV on Co, so the longitudinal modes and the highest frequency are less sure than the rest.", "The optical frequencies at Γ are without the shift of the longitudinal modes.", "On a superlattice under 10 Å across the displacements may be off by 5% or more, since it has few of the long waves on which they rest.", "The sums over the modes are given whether or not the crystal survives to each temperature, and leave out anharmonicity, thermal expansion and the spins' part.", "An instability between the calculated wavevectors could be missed, as could a weak one to a uniform strain.", "The Debye temperature is that of a Debye spectrum with the same mean frequency, and can lie far from the usual one, which rests on the sound waves.", "The dispersion's lines are in the reciprocal axes of the conventional cell, and run from Γ up to the wave that doubles the primitive cell. A point with * is interpolated, which is least sure for the lowest branches, and can make a real mode imaginary. At ζ = 0 the longitudinal modes have their shift for that direction. On a superlattice under 10 Å across, a low mode with * can be off by half or more, as one was in our test of HfVGe.", "Wavevectors q are in the reciprocal axes of the conventional cell.", "The remaining notes are on the crystal's structure and ground state.", "In our tests on oxides, the gap in r²SCAN with a U missed measured ones by 0.5 eV on average, and was about as often too wide as too narrow.", "r²SCAN+U can choose the wrong magnetic order, or give one to a crystal that really has none."], "caution": "The crystal's structure or ground state is in some doubt; see the notes after the results.", "values": {"has_imaginary_modes": false, "highest_frequency_cm-1": 892, "optical_frequencies_at_gamma_cm-1": [59, 62, 81, 98, 120, 121, 133, 133, 144, 149, 164, 192, 202, 209, 213, 221, 233, 289, 302, 325, 350, 354, 386, 400, 408, 417, 443, 467, 767, 769, 795, 798, 804, 807, 838, 851], "highest_longitudinal_frequency_at_gamma_cm-1": 892, "frequencies_at_zone_boundary_cm-1": {"q = (0, 0, 1/2)": [25, 34, 54, 64, 78, 95, 99, 109, 114, 132, 136, 149, 153, 166, 188, 210, 213, 216, 223, 233, 294, 303, 326, 349, 369, 388, 399, 408, 432, 458, 467, 768, 793, 796, 797, 808, 810, 855, 875], "q = (0, 1/2, 0)": [52, 66, 67, 73, 74, 97, 105, 112, 114, 126, 140, 144, 145, 170, 182, 209, 210, 221, 226, 234, 289, 300, 322, 350, 352, 396, 397, 421, 421, 464, 481, 755, 784, 798, 800, 809, 815, 843, 877], "q = (1/2, 1/2, 1/2)": [56, 65, 76, 87, 87, 99, 100, 114, 120, 124, 124, 151, 152, 169, 171, 181, 193, 196, 212, 226, 279, 319, 325, 360, 367, 410, 414, 421, 439, 456, 458, 763, 786, 802, 805, 814, 831, 845, 853], "q = (1/2, 1/2, 0)": [58, 60, 73, 77, 79, 84, 96, 116, 117, 125, 132, 152, 158, 168, 172, 175, 192, 196, 217, 223, 280, 316, 330, 358, 370, 402, 416, 427, 440, 453, 458, 758, 779, 801, 805, 818, 829, 849, 850], "q = (0, 1/2, 1/2)": [59, 68, 71, 74, 78, 90, 111, 120, 120, 129, 130, 144, 144, 165, 189, 206, 211, 222, 227, 230, 282, 301, 328, 352, 361, 392, 399, 409, 425, 460, 480, 755, 793, 799, 799, 811, 819, 835, 879], "q = (1/2, 0, 0)": [59, 63, 78, 84, 87, 101, 103, 112, 118, 129, 134, 145, 148, 171, 178, 180, 194, 194, 216, 226, 279, 315, 324, 352, 353, 398, 422, 431, 448, 449, 459, 765, 767, 800, 801, 813, 841, 843, 864], "q = (1/2, 0, 1/2)": [61, 71, 75, 87, 93, 105, 106, 112, 113, 134, 137, 148, 150, 176, 178, 178, 195, 196, 210, 224, 279, 315, 318, 353, 354, 398, 427, 436, 440, 452, 454, 767, 771, 799, 804, 822, 826, 849, 864]}, "dispersion_cm-1": {"(ζ, 0, 0)": {"ζ = 0": [0, 0, 0, 59, 62, 94, 98, 120, 121, 133, 134, 144, 151, 180, 192, 206, 209, 213, 233, 246, 289, 302, 325, 350, 356, 400, 408, 414, 432, 458, 467, 767, 769, 795, 801, 807, 837, 851, 860], "ζ = 1/4*": [39, 45, 64, 77, 80, 93, 100, 114, 126, 127, 131, 148, 163, 172, 178, 190, 197, 206, 221, 236, 282, 315, 320, 353, 354, 398, 417, 422, 438, 455, 465, 766, 769, 797, 801, 810, 839, 847, 862], "ζ = 1/2": [59, 63, 78, 84, 87, 101, 103, 112, 118, 129, 134, 145, 148, 171, 178, 180, 194, 194, 216, 226, 279, 315, 324, 352, 353, 398, 422, 431, 448, 449, 459, 765, 767, 800, 801, 813, 841, 843, 864]}, "(0, ζ, 0)": {"ζ = 0": [0, 0, 0, 59, 62, 83, 98, 120, 121, 133, 144, 149, 158, 185, 192, 205, 209, 213, 221, 236, 289, 302, 326, 350, 355, 392, 400, 408, 418, 467, 481, 767, 772, 795, 800, 807, 812, 851, 872], "ζ = 1/4*": [31, 39, 63, 67, 77, 81, 91, 114, 123, 131, 138, 146, 158, 177, 186, 208, 210, 216, 225, 233, 289, 301, 323, 350, 352, 394, 399, 414, 421, 464, 482, 759, 781, 798, 799, 808, 814, 846, 875], "ζ = 1/2": [52, 66, 67, 73, 74, 97, 105, 112, 114, 126, 140, 144, 145, 170, 182, 209, 210, 221, 226, 234, 289, 300, 322, 350, 352, 396, 397, 421, 421, 464, 481, 755, 784, 798, 800, 809, 815, 843, 877]}, "(0, 0, ζ)": {"ζ = 0": [0, 0, 0, 59, 62, 81, 98, 120, 133, 133, 144, 144, 152, 164, 192, 209, 212, 213, 226, 234, 289, 302, 333, 350, 367, 386, 400, 408, 430, 455, 467, 767, 792, 795, 798, 807, 809, 851, 875], "ζ = 1/4*": [17, 22, 52, 59, 64, 81, 101, 114, 126, 133, 138, 150, 151, 165, 190, 209, 212, 213, 225, 233, 291, 302, 329, 349, 368, 387, 399, 408, 431, 457, 467, 767, 793, 795, 797, 808, 809, 853, 875], "ζ = 1/2": [25, 34, 54, 64, 78, 95, 99, 109, 114, 132, 136, 149, 153, 166, 188, 210, 213, 216, 223, 233, 294, 303, 326, 349, 369, 388, 399, 408, 432, 458, 467, 768, 793, 796, 797, 808, 810, 855, 875]}}, "density_of_states": {"bin_width_cm-1": 50, "percent_of_modes": [2, 15, 14, 12, 9, 3, 5, 7, 8, 5, 0, 0, 0, 0, 0, 7, 11, 3]}, "mean_frequency_cm-1": 344, "mean_frequency_by_element_cm-1": {"Ba": 95, "Co": 206, "As": 326, "O": 429}, "debye_temperature_of_the_mean_frequency_K": 661, "widest_gap_cm-1": 265, "branch_groups": [{"branches": 20, "range_cm-1": [0, 246], "kinetic_energy_percent": {"O": 42, "Ba": 30, "As": 17, "Co": 11}}, {"branches": 1, "range_cm-1": [279, 294], "kinetic_energy_percent": {"O": 63, "Co": 27}}, {"branches": 2, "range_cm-1": [300, 334], "kinetic_energy_percent": {"O": 78, "Co": 13}}, {"branches": 2, "range_cm-1": [348, 375], "kinetic_energy_percent": {"O": 85, "As": 14}}, {"branches": 6, "range_cm-1": [386, 490], "kinetic_energy_percent": {"O": 83, "As": 13}}, {"branches": 8, "range_cm-1": [755, 892], "kinetic_energy_percent": {"O": 85, "As": 15}}], "zero_point_energy_meV_per_atom": 64.1, "vibrational_free_energy_meV_per_atom": {"50 K": 64, "100 K": 61, "200 K": 48, "298 K": 27, "600 K": -73, "1000 K": -261}, "vibrational_entropy_J_per_K_mol_atoms": {"50 K": 2.6, "100 K": 7.7, "200 K": 16.9, "298 K": 23.9, "600 K": 38.8, "1000 K": 50.9}, "isochoric_heat_capacity_J_per_K_mol_atoms": {"50 K": 4.9, "100 K": 10.2, "200 K": 16.1, "298 K": 19.2, "600 K": 23.0, "1000 K": 24.2}, "isochoric_specific_heat_at_298_K_J_per_g_K": 0.409, "mean_on_site_force_constant_N_per_m": {"Ba": 89, "Co": 186, "As": 787, "O": 238}, "rms_displacement_along_one_axis_at_298_K_Å": {"Ba": 0.099, "Co": 0.094, "As": 0.084, "O": 0.113}, "rms_displacement_along_one_axis_at_0_K_Å": {"Ba": 0.039, "Co": 0.044, "As": 0.037, "O": 0.063}, "rms_displacement_by_axis_at_298_K_Å": {"Ba": {"a": 0.108, "b": 0.1, "c": 0.09}, "Co": {"a": 0.087, "b": 0.099, "c": 0.092}, "As": {"a": 0.078, "b": 0.089, "c": 0.084}, "O": {"a": 0.11, "b": 0.118, "c": 0.113}}}, "structure": {"cell": {"a": 4.861, "b": 5.601, "c": 7.959, "alpha": 92.07, "beta": 85.92, "gamma": 82.98}, "sites": [["Ba", "2i", 0.2026, 0.3933, 0.7264], ["Co", "1a", 0, 0, 0], ["As", "2i", 0.3593, 0.1503, 0.2229], ["O", "2i", 0.2038, 0.2891, 0.0597], ["O", "2i", 0.2548, 0.8726, 0.2163], ["O", "2i", 0.2625, 0.3307, 0.3955], ["O", "2i", 0.2888, 0.8769, 0.8018]], "relaxed_in": "r²SCAN+U (U = 2.3 eV on Co)", "starting_structure": "a calculated one from the Open Quantum Materials Database"}, "ground_state": {"method": "r²SCAN+U", "program": "dft", "energy_above_hull_meV_per_atom": 37, "magnetic_order": "antiferromagnetic"}, "notes_on_the_results": {"notes": ["The zone's boundary is listed only where a wave doubles the cell. The softest mode there has 49% of its kinetic energy on Ba, 22% on As and 18% on O, and moves the atoms mostly along b.", "The forces are those of its calculated antiferromagnetic order at 0 K.", "The remaining notes are on the crystal's structure and ground state.", "The crystal's relaxation moved far from the starting structure."]}, "run_times": {"this_property": ["r²SCAN+U single point, 190 runs (spin-polarised): from 13 s (26 atoms, 32 k-points) to 66 s (52 atoms, 16 k-points) on 16 vCPUs, summing to 1.9 h.", "PBEsol+U single point, 3 runs (26 atoms, spin-polarised): from 13 s (30 k-points) to 32 s (96 k-points) on 16 vCPUs (AMD EPYC), summing to 60 s.", "PBEsol+U search for the lowest filling of the orbitals (26 atoms, 8 k-points, spin-polarised, light settings): 51 s on 4 vCPUs (AMD EPYC).", "PBEsol+U relaxation (26 atoms, 30 k-points, spin-polarised, 6 steps): 27 s on 16 vCPUs (AMD EPYC).", "PBEsol+U single point with band energies, 2 runs (26 atoms, 96 k-points, spin-polarised): 36 s (bands at 52 k-points) and 53 s (bands at 104 k-points) on 16 vCPUs (AMD EPYC).", "PBEsol+U DFPT permittivity and Born charges with their ground state (26 atoms, 45 k-points, further k-points of its own for the field's response, spin-polarised): 94 s on 16 vCPUs (AMD EPYC).", "phonopy, phonon spectrum and thermal properties from given force constants (13 atoms): 5 s on 4 vCPUs (AMD EPYC).", "phonopy, phonon density of states from given force constants (13 atoms): 3 s on 4 vCPUs (AMD EPYC).", "phonopy, phonon dispersion from given force constants (13 atoms): 1 s on 4 vCPUs (AMD EPYC).", "Together these used 32 vCPU-hours."]}}